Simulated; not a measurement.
{"formula": "Mg2CdO3", "space_group": "P-3m1", "property": "point defect", "of": {"defect": "Fe on Mg's site"}, "method": {"name": "HSE06 supercell at one k-point, with the atoms held where r²SCAN left them after a search in PBEsol, and corrected for its size", "program": "VASP 6.6.1, with our DFT code for the band gap and the permittivities, and pydefect 0.10.1 for the correction", "known_error": "Twelve levels of V to Ni in five semiconductors, none an oxide or halide, lay 0.2 eV too near the valence band on average and up to 0.75."}, "notes": ["Charges from +4 to −2 were calculated, in a supercell of 72 atoms whose images lie 9.9 Å apart. There, at one mean-value k-point, away from Γ, VASP relaxed 35 defect structures with PBEsol, and then, with r²SCAN, the best at each charge that the defect held. A relaxation stops, often at its first step in the second functional, once it is predicted to gain under 4 meV more in the first or 8 meV in the second, and that gain is counted. One that runs out of steps may have up to 50 meV left. The size correction (after Kumagai and Oba) uses a static permittivity of 12.3 to 13.3 by axis.", "VASP then ran HSE06 on five of the defect's structures and on the perfect cell, with the atoms held. Those are the states that were stable in r²SCAN or might become so, with any other spin that lay lowest in PBEsol but that neither of the two could hold, and the hybrid hasn't tested any other charge. The valence-band top is the perfect cell's highest level, moved by r²SCAN's step from its k-point to the true top, and the gap of 3.6 eV is HSE06's by our DFT code.", "An electron that might trap itself beside it wasn't sought. Only the nearest neighbours are listed, so longer bonds may be left out.", "The remaining notes are on the crystal's structure and ground state.", "The gap in r²SCAN is typically 20 to 30% too narrow, by our tests."], "caution": "Some of these results are doubtful; see the notes after them.", "structure": {"cell": {"a": 3.08, "c": 7.702}, "sites": [["Mg", "2d", "1/3", "2/3", 0.344], ["Cd", "1a", 0, 0, 0], ["O", "1b", 0, 0, 0.5], ["O", "2d", "1/3", "2/3", 0.8055]], "relaxed_in": "r²SCAN", "starting_structure": "a calculated one from the Open Quantum Materials Database"}, "values": {"host_band_gap_eV": 3.65, "stable_charges": [2, 1, 0], "transition_levels": [{"charges": "+2/+1", "above_valence_band_eV": 0.17, "below_conduction_band_eV": 3.48}, {"charges": "+1/0", "above_valence_band_eV": 2.69, "below_conduction_band_eV": 0.95}]}, "ground_state": {"method": "r²SCAN", "program": "our DFT code", "energy_above_hull_meV_per_atom": 53, "magnetic_order": "none"}, "notes_on_the_results": {"notes": ["As the Fermi level rises through the gap, the defect's charge goes from +2 to +1, then 0. (+2/+1) lies 0.17 eV above the valence-band top and 3.48 eV below the conduction-band bottom. (+1/0) lies 2.69 eV above the valence-band top and 0.95 eV below the conduction-band bottom. No negative state was found to be stable in the gap.", "Counting from the valence-band top, the study from r²SCAN's energies, in the same gap, has (+3/+2) at 0.65 eV; (+2/+1) at 0.88 eV; (+1/0) at 3.08 eV.", "At a charge of 0, with four unpaired electrons and 94% of the atoms' spin on one Fe, it has 6 O at 2.12 to 2.20 Å, where Mg had 6 O at 2.12 to 2.15 Å. At a charge of +1, with five unpaired electrons and 87% of the atoms' spin on one Fe, it has 6 O at 2.07 Å, where Mg had 6 O at 2.12 to 2.15 Å. At a charge of +2, with four unpaired electrons and 92% of the atoms' spin on one Fe, it has 6 O at 1.90 to 2.14 Å, where Mg had 6 O at 2.12 to 2.15 Å.", "In HSE06 some of the charge is in a band at a charge of +4, so that state is left out.", "Where Fe has a partly filled d or f shell, its levels are less sure, since its structures and spins come from semilocal functionals, and a hybrid too can misplace such a shell. That near the valence-band top, and at so high a charge, (+2/+1) may not lie in the gap at all, given the error of the correction for the cell's size.", "In r²SCAN another spin lay about as low at a charge of +2. The hybrid may not have been run with that spin, so such a charge may be more stable than it seems here.", "HSE06 often makes so wide a gap too narrow, by a few tenths of an eV or, in the widest, by over 2 eV, so levels may lie further from one edge or both than is given, and one just inside the true gap may be missed."]}, "run_times": {"this_property": ["Our DFT code, r²SCAN single point (6 atoms, 144 k-points): 4 s on 4 vCPUs (Intel Xeon 6975P-C).", "Our DFT code, HSE06 single point with band energies (6 atoms, 144 k-points, bands at 3 k-points): 22 s on 16 vCPUs (Intel Xeon).", "Our DFT code, r²SCAN single point with band energies (6 atoms, 400 k-points, bands at 4 k-points): 8 s on 4 vCPUs (Intel Xeon).", "Our DFT code, r²SCAN DFPT Γ-point phonons, permittivity and Born charges with their ground state (6 atoms, 243 k-points, further k-points of its own for the field's response): 14 s on 16 vCPUs (AMD EPYC).", "pydefect, finite-size charge corrections, 42 runs: 2 to 3 s each on 4 vCPUs, summing to 94 s.", "Its runs, timed or not, include those on the perfect crystal, and the semilocal search for the defect's structures."]}}